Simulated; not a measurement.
{"formula": "Ti4Ni15Cu", "space_group": "P4/mmm", "property": "relaxed structure and formation energy", "method": {"name": "r²SCAN", "program": "dft", "known_error": "On magnetic metals in our tests, it missed measured formation enthalpies by 0.08 eV per atom and volumes by 2% on average. Its competing phases and elements may have used any of our builds. Put on one zero, their energies agreed within 0.13 meV per atom in nine of ten, but about one magnetic run in fifty ended in another state."}, "notes": ["A learned potential took the relaxation's first steps, and DFT finished it. No distortion of lower symmetry was looked for, except any that an order of spins or orbitals brings, so the crystal may be unstable against one.", "The hull is built from a list of measured and predicted phases of these elements, in the same method. Most of those were relaxed by a learned potential and then loosely by DFT, which in a few left the potential's cell as it was.", "In our tests the cohesive energies of 22 transition metals missed by 0.4 eV per atom on average, and a compound carries its elements' errors in proportion.", "The states at the Fermi level are averaged over about 0.1 eV.", "A label such as Ti1 counts that element's sites, in the structure's order.", "The formation energy is relative to ω-Ti (lower in r²SCAN than its usual form), ferromagnetic fcc Ni and fcc Cu.", "Our list of phases has no other structure of this formula, so none was compared.", "r²SCAN can give a metal moments that are too large, or that the real one lacks, and can choose the wrong order."], "caution": "Some of these results are doubtful; see the notes after them.", "structure": {"cell": {"a": 3.561, "c": 17.752}, "sites": [["Ti", "2g", 0, 0, 0.1951], ["Ti", "2g", 0, 0, 0.3988], ["Ni", "1c", 0.5, 0.5, 0], ["Ni", "2e", 0, 0.5, 0.5], ["Ni", "2h", 0.5, 0.5, 0.1987], ["Ni", "2h", 0.5, 0.5, 0.3996], ["Ni", "4i", 0, 0.5, 0.0973], ["Ni", "4i", 0, 0.5, 0.299], ["Cu", "1a", 0, 0, 0]], "relaxed_in": "r²SCAN", "before_relaxation": {"source": "a calculated one from the Alexandria database", "space_group": "P4/mmm", "cell": {"a": 3.604, "c": 17.905}, "sites": [["Ti", "2g", 0, 0, 0.1946], ["Ti", "2g", 0, 0, 0.3986], ["Ni", "1c", 0.5, 0.5, 0], ["Ni", "2e", 0, 0.5, 0.5], ["Ni", "2h", 0.5, 0.5, 0.1993], ["Ni", "2h", 0.5, 0.5, 0.3996], ["Ni", "4i", 0, 0.5, 0.0981], ["Ni", "4i", 0, 0.5, 0.2993], ["Cu", "1a", 0, 0, 0]]}}, "values": {"formation_energy_eV_per_atom": -0.353, "energy_above_hull_meV_per_atom": 19, "cohesive_energy_eV_per_atom": 4.97, "band_gap_eV": 0.0, "states_at_fermi_level_per_eV_per_atom": 0.34, "unenhanced_sommerfeld_coefficient_mJ_per_K2_per_mol_of_atoms": 0.81, "density_g_per_cm3": 8.38, "volume_Å3_per_atom": 11.25, "magnetic_order": "ferromagnetic", "kind_of_order_is_decided_in_this_method": false, "net_moment_μB_per_formula_unit": 1.72, "dimensions_of_bonding": 3, "is_polar": false, "nearest_neighbours_Å": {"Ni–Cu": 2.48, "Ni–Ni": 2.48, "Ti–Ni": 2.49}, "neighbours": {"Ti1 and Ti2": "12 Ni at 2.49 to 2.56 Å [cuboctahedron]", "Ni1": "8 Ni at 2.48 Å and 4 Cu at 2.52 Å [cuboctahedron]", "Ni2, Ni3, Ni4 and Ni6": "8 Ni at 2.52 to 2.53 Å and 4 Ti at 2.51 to 2.56 Å [cuboctahedron]", "Ni5": "8 Ni (2 at 2.48, 4 at 2.52 and 2 at 2.53 Å), 2 Cu at 2.48 Å and 2 Ti at 2.49 Å [cuboctahedron]", "Cu": "12 Ni (8 at 2.48 and 4 at 2.52 Å) [cuboctahedron]"}, "shortest_distances_of_other_pairs_Å": {"Ti–Cu": 3.46, "Ti–Ti": 3.56, "Cu–Cu": 3.56}, "lowest_mixture_of_other_formulas": [{"formula": "TiNi3", "space_group": "P6_3/mmc", "share_of_atoms": 0.8, "formation_energy_eV_per_atom": -0.465, "structure_is_from": "the Materials Project"}, {"formula": "Ni", "share_of_atoms": 0.15}, {"formula": "Cu", "share_of_atoms": 0.05}], "energy_above_that_mixture_meV_per_atom": 19}, "notes_on_the_results": {"notes": ["The relaxed crystal is itself among the listed phases, one from Alexandria.", "The magnetic order is undecided, since the lowest states are too close to rank with confidence."]}, "run_times": {"relaxation_and_ground_state": ["The learned potential PET-OMat, first guess at the structure, which DFT may not use (20 atoms): 14 s on 4 vCPUs (AMD EPYC).", "r²SCAN single point, 7 runs (20 atoms): from 18 s (50 k-points, spin-polarised) to 2.0 min (144 k-points, spin-polarised, light settings) on 4 vCPUs, summing to 7.2 min.", "r²SCAN single point, 11 runs (spin-polarised): from 12 s (20 atoms, 196 k-points, light settings) to 4.1 min (40 atoms, 484 k-points) on 16 vCPUs, summing to 9.2 min.", "r²SCAN relaxation (20 atoms, 256 k-points, spin-polarised, 6 steps): 30 s on 16 vCPUs (AMD EPYC).", "r²SCAN single point, 5 runs (40 atoms, spin-polarised, light settings): from 3.2 min (72 k-points) to 19 min (98 k-points) on 16 vCPUs, summing to 47 min.", "r²SCAN single point with band energies (20 atoms, 968 k-points, bands at 124 k-points, spin-polarised): 53 s on 16 vCPUs (AMD EPYC).", "Together these used 16 vCPU-hours."]}}